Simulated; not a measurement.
{"conductor": "W (bcc)", "boundary": "Σ59 (553)[1-10] symmetric tilt boundary", "disorientation_deg": 46.0, "series": ["The resistance of grain boundaries in W (bcc): symmetric tilt about [1-10]", "The resistance of the Σ59 (553)[1-10] symmetric tilt boundary in cubic conductors"], "method": "Landauer transmission at zero bias between two semi-infinite perfect crystals, from plane-wave PAW DFT in our DFT code, in r²SCAN, PBEsol, LAK (the meta-GGA of Lebeda, Aschebrock and Kümmel) and PBEsol+SOC (with spin–orbit coupling), all on one structure. The junction's potential comes from a slab of 244 atoms, with about 15 Å or more of each crystal, k-points that span 38 Å or more, a Gaussian smearing of 0.1 eV and no search for lower electronic states. Each crystal's potential comes from a bulk run of its own. The plane waves fade out smoothly around 330 eV in r²SCAN, 330 eV in PBEsol, 570 eV in LAK and 330 eV in PBEsol+SOC. The conductance per area, G, is averaged over the electrons' energies at 300 K, with the atoms at rest, and is summed over 404 inequivalent k-points in r²SCAN, which the program refined. With G₁ and G₂ the perfect crystals' ballistic conductances, the specific resistance is 1/G − (1/G₁ + 1/G₂)/2, a formula that takes the arriving electrons' directions to be randomised. 1 fΩ m² is 10⁻¹⁵ Ω m². In r²SCAN, PBEsol, LAK and PBEsol+SOC we left out the program's second self-consistent run, at 300 K and on refined k-points.", "structure_found_by": "The clean boundary is flat, ordered and at 0 K. 1,611 trials on interatomic potentials, ranked by the learned potential PET-MAD, proposed its forms. r²SCAN relaxed the best in a periodic bicrystal, whose boundaries are about 14 Å apart, and this is the lowest that ended soundly, or the simplest that ties with it. It was then set between two perfect crystals at r²SCAN's lattice, which were held at the offset of that bicrystal's grains, and r²SCAN relaxed the 21 Å between them again, in a slab with about 7 Å or more of each.", "tests": "On 15 ordered grain boundaries in 11 conductors, 25 Å of each crystal in the slab changed the resistance by at most 0.5%. Relaxing a region about 10 Å thicker around each of those boundaries changed its resistance by at most 2%. As a second code, SIESTA with TBtrans repeated 200 of our smaller ordered boundaries in PBEsol, on the same structures and by the same formula. Of those, 95 had a guest, and 183 were drawn at random. It gave no result on 2 more. Our DFT code's whole resistance differed from SIESTA's by a median 1.3%, and by at most 20%.", "lab_check": "This method missed its lab check. As a share of what measured polycrystals show for each boundary crossed, which is itself uncertain by up to twofold, the median resistance of clean coincidence boundaries was about 90% in Al, 20% in Cu and 20% in Ni. Against less certain measurements it was about 50% in Au and 80% in Mo. Aluminium's coherent twin resisted 9 times as much as in its one measurement, in each of two programs. Earlier studies by this method missed too, as real boundaries in bulk metals resisted more than the calculated ones.", "doubts": ["Some of these results are doubtful; see the notes after them."], "results": {"r²SCAN": {"specific_resistance_fOhm_m2": 1.65, "conductance_per_fOhm_m2": 0.3518, "perfect_crystal's_ballistic_conductance_per_fOhm_m2": 0.837, "percent_of_channels_reflected": 58.0, "program's_estimate_of_the_k_sum's_error_in_the_conductance_percent": 0.9}, "PBEsol": {"specific_resistance_fOhm_m2": 1.5, "conductance_per_fOhm_m2": 0.3868, "perfect_crystal's_ballistic_conductance_per_fOhm_m2": 0.921, "percent_of_channels_reflected": 58.0, "program's_estimate_of_the_k_sum's_error_in_the_conductance_percent": 0.8}, "LAK": {"specific_resistance_fOhm_m2": 1.97, "conductance_per_fOhm_m2": 0.2995, "perfect_crystal's_ballistic_conductance_per_fOhm_m2": 0.73, "percent_of_channels_reflected": 59.0, "program's_estimate_of_the_k_sum's_error_in_the_conductance_percent": 0.8}, "PBEsol+SOC": {"specific_resistance_fOhm_m2": 1.72, "conductance_per_fOhm_m2": 0.334, "perfect_crystal's_ballistic_conductance_per_fOhm_m2": 0.785, "percent_of_channels_reflected": 57.4, "program's_estimate_of_the_k_sum's_error_in_the_conductance_percent": 0.9}}, "range_across_methods_as_percent_of_their_mean": 27.5, "resistivity_that_one_such_boundary_across_a_line_every_10_nm_would_add_uOhm_cm": {"r²SCAN": 16.5, "PBEsol": 15.0, "LAK": 19.7, "PBEsol+SOC": 17.2}, "copper_calculated_likewise": {"boundary": "Σ5 (210)[001] symmetric tilt boundary", "specific_resistance_fOhm_m2": {"r²SCAN": 0.142, "PBEsol": 0.14, "LAK": 0.146}, "this_boundary's_over_that": {"r²SCAN": 12, "PBEsol": 11, "LAK": 13}}, "the_boundary": {"about": "In r²SCAN, for the clean boundary in the periodic bicrystal. A bond joins atoms within 3.83 Å. An atom is disturbed if its neighbours lie, as a root mean square, over a tenth of the shortest bond from their places in either grain.", "lattice_constants_A": [3.169, 3.169, 3.169], "energy_J_m2": 2.872, "excess_volume_A3_per_A2": 0.29, "repeat's_area_A2": 77.1, "the_boundary's_plane_is": "no mirror or glide plane", "disturbed_atoms_per_nm2": 29.8, "net_bonds_missing_per_nm2": 11.7, "shortest_distances_A": {"bicrystal": {"W–W": 2.45}, "bulk": {"W–W": 2.74}}}, "its_electrons": {"method": "r²SCAN", "percent_reflected_at_0.15_eV_below_the_Fermi_level_at_it_and_0.15_eV_above": [56, 58, 61], "least_and_most_Bader_charge_e": {"between_the_crystals": {"W": [-0.23, 0.12]}, "in_the_lower_crystal": {"W": 0.01}}}, "structure": {"repeat_in_the_plane_A": [[4.4816, 0.0, 0.0], [-2.2408, 17.212, 0.0]], "lower_crystal": {"fills_the_heights_below_A": 4.084, "vectors_A": [[-4.4816, 0.0, 0.0], [2.2408, -17.212, 0.0], [0.0, 5.2511, 0.2063]], "atoms_A": [["W", 1.12, 1.975, 7.075]]}, "atoms_between_A": [["W", -1.12, 14.524, 4.184], ["W", 1.12, 2.553, 4.407], ["W", 1.12, 7.803, 4.598], ["W", 1.12, 13.069, 4.801], ["W", 3.361, 1.105, 5.021], ["W", 3.361, 6.342, 5.214], ["W", -1.12, 11.608, 5.407], ["W", -1.12, 16.866, 5.644], ["W", 1.12, 4.884, 5.841], ["W", 1.12, 10.139, 6.024], ["W", 1.12, 15.416, 6.245], ["W", 3.361, 3.43, 6.475], ["W", -1.12, 8.674, 6.645], ["W", -1.12, 13.958, 6.855], ["W", 1.12, 1.978, 7.096], ["W", 1.12, 7.207, 7.266], ["W", 1.12, 12.491, 7.445], ["W", 3.361, 0.531, 7.73], ["W", 3.361, 5.745, 7.906], ["W", -1.12, 11.016, 8.068], ["W", -1.12, 16.294, 8.331], ["W", 1.12, 4.287, 8.551], ["W", 1.12, 9.543, 8.681], ["W", 1.12, 14.848, 8.922], ["W", 3.361, 2.845, 9.191], ["W", 3.361, 8.075, 9.326], ["W", -1.12, 13.366, 9.509], ["W", 1.12, 1.384, 9.822], ["W", 1.12, 6.607, 9.944], ["W", 1.12, 11.893, 10.063], ["W", 1.12, 17.175, 10.458], ["W", 3.361, 5.164, 10.634], ["W", -1.12, 10.417, 10.739], ["W", -1.12, 15.723, 11.055], ["W", 1.12, 3.704, 11.253], ["W", 1.12, 8.951, 11.318], ["W", 1.12, 14.284, 11.482], ["W", 3.361, 2.264, 11.941], ["W", 3.361, 7.5, 12.03], ["W", -1.12, 12.759, 12.144], ["W", 1.12, 0.779, 12.515], ["W", 1.12, 6.03, 12.566], ["W", 1.12, 11.253, 12.589], ["W", 1.12, 16.59, 13.318], ["W", 3.361, 4.573, 13.49], ["W", -1.12, 9.82, 13.576], ["W", -1.12, 15.081, 13.815], ["W", 1.12, 3.14, 13.836], ["W", 1.12, 8.394, 13.841], ["W", 1.12, 13.566, 13.85], ["W", 1.12, 11.124, 15.119], ["W", 1.12, 5.867, 15.148], ["W", 1.12, 0.598, 15.184], ["W", -1.12, 12.595, 15.472], ["W", 3.361, 7.317, 15.522], ["W", 3.361, 2.056, 15.617], ["W", 1.12, 14.14, 16.228], ["W", 1.12, 8.8, 16.366], ["W", 1.12, 3.544, 16.421], ["W", -1.12, 15.572, 16.648], ["W", -1.12, 10.27, 16.912], ["W", 3.361, 5.003, 17.006], ["W", 1.12, 17.016, 17.178], ["W", 1.12, 11.741, 17.601], ["W", 1.12, 6.464, 17.698], ["W", 1.12, 1.236, 17.816], ["W", -1.12, 13.206, 18.148], ["W", 3.361, 7.918, 18.302], ["W", 3.361, 2.685, 18.429], ["W", 1.12, 14.686, 18.76], ["W", 1.12, 9.379, 18.979], ["W", 1.12, 4.129, 19.099], ["W", -1.12, 16.135, 19.324], ["W", -1.12, 10.851, 19.585], ["W", 3.361, 5.587, 19.728], ["W", 3.361, 0.38, 19.918], ["W", 1.12, 12.33, 20.208], ["W", 1.12, 7.049, 20.372], ["W", 1.12, 1.819, 20.535], ["W", -1.12, 13.793, 20.807], ["W", 3.361, 8.508, 20.999], ["W", 3.361, 3.269, 21.165], ["W", 1.12, 15.259, 21.408], ["W", 1.12, 9.979, 21.634], ["W", 1.12, 4.723, 21.801], ["W", -1.12, 16.714, 22.011], ["W", -1.12, 11.446, 22.244], ["W", 3.361, 6.182, 22.427], ["W", 3.361, 0.953, 22.624], ["W", 1.12, 12.911, 22.859], ["W", 1.12, 7.64, 23.051], ["W", 1.12, 2.402, 23.241], ["W", -1.12, 14.372, 23.47], ["W", -1.12, 9.104, 23.675], ["W", 3.361, 3.855, 23.863], ["W", 1.12, 15.83, 24.077], ["W", 1.12, 10.562, 24.288], ["W", 1.12, 5.307, 24.484]], "upper_crystal": {"fills_the_heights_above_A": 24.594, "vectors_A": [[4.4816, 0.0, 0.0], [-2.2408, 17.212, 0.0], [0.0, -5.2511, 0.2063]], "atoms_A": [["W", 1.12, 15.237, 21.397]]}}, "notes_on_the_results": {"doubts": ["In the transmission's longer slab r²SCAN leaves a force of 0.14 eV/Å on a relaxed atom."]}, "run_times": ["r²SCAN relaxation between two leads, in our DFT code (166 atoms): 24 s on one H100.", "r²SCAN transmission in our DFT code (244 atoms): 675 s on one H100.", "PBEsol transmission in our DFT code (244 atoms): 368 s on one H100.", "LAK transmission in our DFT code (244 atoms): 477 s on one H100.", "PBEsol+SOC transmission in our DFT code (244 atoms): 3,354 s on one H100."]}